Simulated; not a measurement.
{"material": "amorphous Hf₆₂Si₃₈ oxide", "nominal_atomic_percent": {"Hf": 20.67, "O": 66.67, "Si": 12.67}, "how_its_cells_were_made": "The learned potential PET-MAD-S 1.6 cooled 6 melts of about 102 atoms (starting temperature 4100 to 4500 K) at 90 to 99 K/ps, with its pressure corrected to DFT's, to 45% of their starting temperature, and then to 300 K in a few ps. VASP, in r²SCAN+rVV10 without spin, then relaxed each glass's atoms and volume at 0 K. Springs kept the hot anions from pairing. So fast a quench leaves more disorder than a real glass has, and the composition may really crystallise or unmix.", "cell": "Number 1 of 6. One cell's values scatter about the glass's.", "atoms_in_the_cell": {"Hf": 21, "O": 68, "Si": 13}, "structure": {"method": "A learned potential's quench, last relaxed in r²SCAN+rVV10 by our DFT code.", "cubic_cell_side_angstrom": 10.955, "positions_angstrom": {"Hf": [[10.76, 4.46, 4.12], [4.14, 3.6, 8.3], [3.77, 7.19, 8.4], [8.11, 5.79, 5.52], [4.92, 5.02, 5.17], [0.53, 0.61, 0.7], [1.67, 9.43, 6.69], [7.68, 4.03, 8.3], [10.03, 4.19, 0.45], [2.44, 5.49, 0.03], [4.06, 10.11, 4.43], [2.38, 7.31, 3.42], [8.05, 1.82, 0.9], [10.4, 6.74, 7.64], [6.33, 1.92, 6.09], [9.96, 9.46, 9.54], [4.86, 2.11, 2.76], [2.78, 2.26, 5.57], [8.88, 9.8, 1.98], [0.38, 0.78, 4.1], [7.04, 4.67, 2.55]], "O": [[0.69, 4.89, 10.51], [1.02, 2.86, 5.08], [7.65, 2.05, 4.64], [10.4, 10.89, 2.59], [6.56, 5.95, 4.23], [8.99, 5.36, 3.69], [1.26, 5.72, 4.8], [10.75, 2.17, 8.2], [8.95, 8.79, 3.69], [7.4, 6.66, 9.95], [4.82, 6.94, 10.11], [5.94, 4.73, 9.23], [8.27, 2.21, 7.37], [5.02, 1.11, 4.53], [3.13, 3.06, 3.56], [3.09, 4.66, 6.38], [4.18, 0.26, 2.15], [6.3, 2.72, 1.58], [9.97, 7.22, 5.67], [8.76, 5.59, 7.61], [4.33, 2.45, 9.93], [9.32, 10.83, 8.25], [0.4, 7.76, 3.44], [5.66, 3.71, 3.76], [10.04, 2.4, 3.69], [5.44, 8.85, 5.08], [2.31, 0.52, 4.67], [0.6, 5.21, 7.29], [2.6, 8.81, 4.98], [9.66, 10.76, 0.14], [6.8, 4.35, 6.35], [9.2, 6.01, 0.89], [3.77, 6.08, 4.08], [2.2, 7.14, 6.94], [10.15, 2.18, 0.63], [8.63, 8.58, 0.31], [1.73, 10.28, 1.77], [9.81, 7.35, 9.54], [4.94, 0.09, 8.98], [0.72, 4.24, 2.36], [6.14, 5.49, 0.98], [3.7, 8.86, 2.72], [0.86, 9.66, 10.3], [1.25, 0.25, 7.46], [2.34, 6.63, 1.59], [7.61, 0.27, 2.06], [0.1, 8.69, 7.84], [4.61, 3.0, 6.22], [3.77, 10.56, 6.54], [8.55, 3.62, 1.83], [2.97, 3.74, 1.09], [8.69, 3.81, 9.97], [2.88, 9.13, 8.5], [7.42, 7.53, 6.33], [4.96, 6.59, 6.68], [3.46, 9.48, 0.07], [1.36, 1.76, 2.28], [3.27, 5.22, 9.02], [2.49, 2.43, 7.74], [9.9, 1.15, 5.85], [6.91, 1.3, 10.31], [1.49, 1.3, 10.01], [0.09, 9.73, 5.18], [5.36, 8.74, 7.71], [9.44, 3.89, 5.66], [2.18, 7.33, 9.93], [5.99, 2.45, 8.16], [6.32, 0.08, 6.78]], "Si": [[2.29, 8.95, 10.03], [5.06, 10.36, 7.53], [3.27, 9.97, 1.6], [9.14, 2.41, 5.04], [1.83, 5.66, 6.33], [1.29, 1.53, 8.44], [8.74, 7.05, 10.75], [2.03, 3.24, 2.3], [9.59, 1.27, 7.51], [6.03, 5.93, 10.38], [5.89, 7.93, 6.31], [5.57, 1.5, 9.49], [10.31, 8.39, 4.49]]}}, "density": {"method": "The volume that VASP's r²SCAN+rVV10 gave after the learned potential's quench.", "known_error": "It was 4% from the measured density (root mean square) in 45 oxide glasses and dense films.", "g_per_cm3": 6.57}, "thermal_conductivity": {"method": "Calculated by the harmonic theory of Allen and Feldman, in r²SCAN+rVV10 without spin, by our plane-wave PAW DFT code. That relaxed the cell's atoms again at its volume, to 0.003 eV/Å, and found its force constants by perturbation theory, at 500 eV and Γ. They were interpolated to 4×4×4 wavevectors, with the long-ranged forces of the Born charges. A mode's diffusivity sums its couplings to the others by the heat flux, and we gave that sum's delta function a Gaussian's standard deviation of 1.2 meV, which is four spacings of the lower half of the modes. The modes have Bose–Einstein statistics, and the structure is frozen at every temperature. Anharmonicity, the long free paths of sound waves, any electrons' heat and a film's interfaces are left out.", "known_error": "It usually reads low, and it failed its check on films. For about 55 bulk oxide glasses at room temperature, it gave a median 0.8 of the measured value, and 0.65 to 1.1 for eight in ten. About a quarter of those were measured as diffusivities, which we multiplied by our own heat capacities. For 19 oxide and nitride films the median was 0.8 too, but that range was 0.5 to 1.6, and it predicted the changes between one laboratory's films no better than assuming none. In–Zn and In–Ga–Zn oxides read 0.45 to 0.75, and no oxide of Hf or Zr could be checked. Other temperatures are nearly unchecked, and the cold values can be much lower still, as Si₃N₄'s was at 100 K.", "at_300_k_w_per_m_k": 0.623, "along_x_y_and_z_at_300_k_w_per_m_k": [0.634, 0.615, 0.619], "by_temperature_w_per_m_k": {"100 K": 0.331, "150 K": 0.439, "200 K": 0.519, "250 K": 0.578, "300 K": 0.623, "400 K": 0.683, "500 K": 0.72, "600 K": 0.743}}, "dielectric_response": {"method": "Perturbation theory in r²SCAN+rVV10 by our DFT code, on a shifted 2×2×2 mesh, with the ions' part from the harmonic modes at Γ. One soft mode can dominate that part in a cell.", "known_error": "These weren't themselves checked against measurements. In 356 oxide cells both constants were a median 2% above those of a method in VASP, whose static constant erred by about 25% against measured oxides. That one was 1.6 to 1.8 times too high for five of nine films with much La or Zr, and only 0.4 to 0.6 of the four highest measured constants, those of Nb₂O₅, SrTa₂O₆, LaLuO₃ and a bismuth borate.", "electronic_dielectric_constant": 3.45, "static_dielectric_constant": 12.3, "mean_born_charges_e": {"Hf": 4.76, "O": -2.12, "Si": 3.43}}, "run_times": ["r²SCAN+rVV10 relaxation, perturbation theory with a field and Allen–Feldman sums in our DFT code (102 atoms): 850 s on 16 vCPUs (AMD EPYC)."]}